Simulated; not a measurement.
{"formula": "Cs2USe3", "space_group": "C2/m", "property": "electric field gradients and quadrupole couplings", "method": {"name": "r²SCAN+rVV10", "program": "dft", "known_error": "In our tests on 74 crystals, none a known magnet or with a U, 83 quadrupole couplings lay typically 10% from the measured ones, but small ones can be far off, and in four salts with nearly degenerate d orbitals Fe's Mössbauer splittings were mostly 1.6 to 3 times too large."}, "notes": ["The gradients are for atoms at rest. Vzz is the tensor's principal value of largest size. A coupling is the size of eQVzz/h, for the isotope's tabulated quadrupole moment Q (Stone, IAEA, INDC(NDS)-0833, 2021). A site's number counts its element's sites in the structure's order.", "Spin–orbit coupling is left out, which can move the gradients at and beside U. In our tests it moved some heavy elements' by next to nothing, and Bi's in Bi₂Se₃ by over half.", "The gradients are those of the magnetic state, whose order, uneven filling of the orbitals or slight distortion can give a site a gradient or an asymmetry that the structure's symmetry forbids. Where it makes a site's atoms differ, the largest is given. An NQR line leaves out the hyperfine field of that order, which would split it.", "The remaining notes are on the crystal's structure and ground state.", "A partly filled 5f shell has several states in r²SCAN, and a calculation can end in one that is up to 0.1 eV per atom above the lowest, with another gap and another ranking of the magnetic orders.", "The ground state's moments on uranium are the spins alone, without the orbital moments that spin–orbit coupling brings. The real moments on uranium, and their order, may be quite different, or they may vanish.", "r²SCAN puts the filled 5f levels of uranium too high and the empty ones too low, so the real gap may be much wider than r²SCAN's.", "r²SCAN+rVV10 can choose the wrong magnetic order, or give one to a crystal that really has none."], "caution": "Some of these results are doubtful; see the notes after them.", "values": {"sites": {"Cs1": {"Vzz_1e21_V_per_m2": -16.4, "asymmetry": 0.44, "Vzz_axis": "at 17° to its shortest bond (to Se)", "isotope": "133Cs", "quadrupole_coupling_size_MHz": 1.36, "highest_NQR_line_MHz": 0.285}, "Cs2": {"Vzz_1e21_V_per_m2": 10.2, "asymmetry": 0.21, "Vzz_axis": "at 64° to its shortest bond (to Se)", "isotope": "133Cs", "quadrupole_coupling_size_MHz": 0.846, "highest_NQR_line_MHz": 0.18}, "Cs3": {"Vzz_1e21_V_per_m2": -12.9, "asymmetry": 0.18, "Vzz_axis": "at 38° to its shortest bond (to Se)", "isotope": "133Cs", "quadrupole_coupling_size_MHz": 1.07, "highest_NQR_line_MHz": 0.229}, "U": {"Vzz_1e21_V_per_m2": null}, "Se1": {"Vzz_1e21_V_per_m2": 3.27, "asymmetry": 0.69}, "Se2": {"Vzz_1e21_V_per_m2": -2.73, "asymmetry": 0.96}}}, "structure": {"cell": {"a": 7.761, "b": 13.379, "c": 8.752, "beta": 107.41}, "sites": [["Cs", "2a", 0, 0, 0], ["Cs", "2d", 0, 0.5, 0.5], ["Cs", "4g", 0, 0.3531, 0], ["U", "4h", 0, 0.1681, 0.5], ["Se", "4i", 0.1723, 0, 0.6898], ["Se", "8j", 0.2342, 0.1975, 0.3016]], "relaxed_in": "r²SCAN+rVV10", "starting_structure": "a guess, made by putting other elements into another crystal's structure, and relaxing or resizing it with learned potentials"}, "ground_state": {"method": "r²SCAN+rVV10", "program": "dft", "energy_above_hull_meV_per_atom": 0, "magnetic_order": "antiferromagnetic"}, "notes_on_the_results": {"notes": ["In 10²¹ V/m², Vzz comes out as +4.5 (asymmetry 0.53) at U. That isn't given as a value, since the f shell may be partly filled, and this calculation can't be relied on for which of its orbitals are filled.", "Where the asymmetry is near 1, Vzz's sign and axis say little."]}, "run_times": {"this_property": ["r²SCAN+rVV10 single point with electric field gradients (12 atoms, 96 k-points, spin-polarised): 2.3 min on 16 vCPUs (Intel Xeon)."]}}